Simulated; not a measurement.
{"formula": "PbWO4", "space_group": "I4_1/a", "property": "the elastic constants, and the bulk, shear and Young's moduli", "method": {"name": "small strains, starting from the crystal as relaxed in PBE", "program": "our DFT code", "run_in": "PBE", "as_run": ["Our DFT code strained the relaxed crystal, in PBE."], "in_general": "The cell is strained slightly along each independent direction, its atoms are relaxed, and the elastic constants are read from the stresses, in the ground state's own method and magnetic order. The moduli are Hill's means for a dense polycrystal at 0 K. They say how a perfect crystal gives at first, and nothing of when it yields or breaks. Our DFT code, VASP or ABINIT gives the forces and stresses, and our own scripts fit the constants to them. Outside our DFT code they also relax the atoms, and they correct VASP's stress for its cutoff."}, "notes": ["Our DFT code strained the relaxed crystal, in PBE."], "values": {"bulk_modulus_in_GPa": 65, "shear_modulus_in_GPa": 23, "Young's_modulus_in_GPa": 62}, "structure": {"origin_choice": 2, "cell": {"a": 5.539, "c": 12.268}, "sites": [["Pb", "4a", 0, 0.25, 0.125], ["W", "4b", 0, 0.25, 0.625], ["O", "16f", 0.1376, 0.0168, 0.7061]], "relaxed_in": "PBE", "starting_structure": "a measured one from the Crystallography Open Database"}, "notes_on_the_results": {"notes": ["Elastic constants in GPa (atoms relaxed under strains of about 1%, x along a and y in the plane of a and b): C₁₁ = 99.8, C₁₂ = 58.2, C₁₃ = 47.8, C₃₃ = 85.4, C₄₄ = 21.8, C₆₆ = 33.1, C₁₆ = −9.7.", "A polycrystal, by Hill's mean: bulk modulus 65.3 GPa, shear modulus 23.1 GPa, Young's modulus 62.0 GPa, Poisson's ratio 0.34."]}, "run_times": {"this_calculation": ["Our DFT code, PBE relaxation in a fixed cell for the elastic constants, 4 runs (12 atoms, 128 k-points, 7 steps): 13 to 55 s each on 16 vCPUs, summing to 2.0 min.", "Our DFT code, PBE relaxation in a fixed cell for the elastic constants (12 atoms, 128 k-points, 1 step): 14 s on 4 vCPUs (Intel Xeon).", "Together these used 32 vCPU-minutes."]}}